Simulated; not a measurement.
{"material": "RuSb on SiGe(110)", "family": "metallic compounds on silicon and germanium", "design": {"semiconductor": "SiGe", "face": "(110)", "contact": "RuSb"}, "name": "RuSb on SiGe(110)", "semiconductor": "SiGe", "semiconductor_face": "(110)", "contact": "RuSb", "contact_structure": "relaxed from COD 9009912", "contact_space_group": "Pnma", "spin": "none, so any magnetic order is left out", "terminating_element": null, "segregated_element": null, "method": "Periodic cells of alternating semiconductor and contact, each with two interfaces and its own orientation of the contact, which takes the strain. The learned potential PET-MAD chose each cell's endings and arrangement. Our DFT code then relaxed all but the semiconductor's middle in r²SCAN (PAW, 480 eV). A barrier joins r²SCAN's Fermi level to the bulk's HSE06 band edges through the electrostatic potential in that middle, with spin–orbit coupling in the valence edge. It and the interface energy are means of the cell's two interfaces. The interface energy is against the bulk semiconductor and the strained contact, whose strain energy is the learned potential's, at the chemical potentials given, which are in the middle of any range that is left free, and against the pure element for any added atoms. That with no reservoir has each cell at the potentials that favour it least, of those that the two crystals allow. A relaxation has settled once its forces are under 0.12 eV/Å and the next step promises under 0.03 eV, or once they are under 0.35 eV/Å and two steps have gained under 0.03 eV.", "check_against_measurements": {"summary": "This method failed its comparison with measurements on such contacts. Against published barriers of 12 compound contacts on Si and Ge, half of them sputtered nitrides and most with one reading, it was 0.30 eV off (root mean square). The difference between two contacts was 0.36 eV off, which is worse than the 0.26 eV of predicting none, and had the right sign in only 7 of 18 pairs that differ by 0.2 eV or more. Three of the nitrides, including the worst miss, had an amorphous layer at the interface, which the calculation lacks, but it fails without them too. SiGe and interface energies are unchecked. So these values are this method's, and aren't known to be a real contact's.", "properties": {}}, "notes": ["every interface is clean and at 0 K; the search lets the outer 3 to 4 Å of each crystal mix, which for a reactive metal can take up most or all of the contact, as that may be only 11 Å thick", "the search is short and can miss the lowest arrangement, and the barriers have no image lowering or band bending", "the k-mesh is shifted to leave out the zone's centre, so states at a band's very edge aren't sampled; a negative barrier means that the Fermi level lies in the band, and its size is rough", "VASP supplied the band edges' small steps from the k-mesh to the true extrema, and the spin–orbit shift", "SiGe is an ordered crystal, which stands for the alloy with equal parts"], "caution": "Some of these results are doubtful; see the notes after them.", "electron_barrier_eV": 0.61, "hole_barrier_eV": 0.42, "hse06_band_gap_eV": 1.03, "interface_energy_J_per_m2": -0.07, "interface_energy_with_no_reservoir_J_per_m2": 0.07, "values_are": "means over the cells", "cells_without_a_result": 0, "barrier_standard_error_eV": 0.11, "barrier_standard_error_is": "from these cells' scatter", "chemical_potentials_against_the_elements_eV": {"Si": 0.01, "Ge": 0.01, "Ru": -0.15, "Sb": -0.15}, "cells": [{"contact_face": "(011)", "contact_strains_percent": [2.9, -5.7], "area_angstrom2": 43.5, "formula": "Ge22Ru22Sb16Si26", "electron_barrier_eV": 0.51, "hole_barrier_eV": 0.53, "interface_energy_J_per_m2": -0.09, "rough_electron_barriers_at_the_semiconductors_upper_and_lower_faces_from_the_field_in_its_middle_eV": [0.57, 0.44], "depth_of_the_deepest_atom_whose_bonding_differs_from_the_bulks_angstrom": 4.0, "k_mesh": [6, 4, 1], "largest_force_eV_per_angstrom": 0.136, "relaxation_settled": true, "thickest_mixed_layer_angstrom": 2.1, "contact_atoms": 38, "contact_atoms_over_3.6_angstrom_from_the_semiconductors": 20, "structure_from_the_learned_potential": {"lattice_angstrom": [[0.0, 5.545, 0.0], [-7.841, 0.0, 0.0], [-3.409, -2.709, 37.912]], "species": ["Sb", "Sb", "Sb", "Sb", "Ru", "Ru", "Ru", "Ru", "Si", "Si", "Si", "Si", "Ge", "Ru", "Ge", "Ge", "Si", "Ge", "Si", "Si", "Si", "Ge", "Ge", "Si", "Si", "Ge", "Ge", "Si", "Si", "Ge", "Ge", "Si", "Si", "Ge", "Ge", "Si", "Si", "Ge", "Ge", "Si", "Si", "Ge", "Ge", "Si", "Si", "Ge", "Ge", "Ge", "Si", "Ge", "Si", "Ru", "Ge", "Ge", "Si", "Si", "Si", "Si", "Ru", "Ru", "Ru", "Ru", "Sb", "Sb", "Sb", "Sb", "Ru", "Ru", "Ru", "Ru", "Sb", "Sb", "Sb", "Sb", "Ru", "Ru", "Ru", "Ru", "Sb", "Sb", "Sb", "Sb", "Ru", "Ru", "Ru", "Ru"], "cartesian_positions_angstrom": [[-4.097, 3.118, -14.408], [-0.145, 2.585, -14.352], [-6.13, 5.46, -13.294], [-2.228, 0.356, -13.236], [-0.42, 4.21, -12.162], [-4.473, 1.526, -12.044], [-3.944, 4.238, -11.98], [-0.021, 1.472, -11.661], [-2.225, 2.68, -11.555], [-6.117, 3.25, -11.557], [-3.902, 0.067, -10.131], [-7.681, 5.16, -10.114], [-5.932, 1.373, -9.849], [-2.013, 4.212, -9.677], [-1.726, 1.282, -9.612], [-3.946, 4.181, -7.905], [-5.872, 2.754, -7.897], [-7.814, 4.141, -7.836], [-1.932, 2.749, -7.748], [-3.935, -0.029, -5.91], [0.021, 0.009, -5.9], [-5.863, 1.401, -5.9], [-1.969, 1.34, -5.829], [-1.96, 2.772, -3.921], [-5.881, 2.772, -3.921], [-3.921, 4.158, -3.921], [0.0, 4.158, -3.921], [0.0, 0.0, -1.96], [-3.921, 0.0, -1.96], [-1.96, 1.386, -1.96], [-5.881, 1.386, -1.96], [-5.881, 2.772, 0.0], [-1.96, 2.772, 0.0], [0.0, 4.158, 0.0], [-3.921, 4.158, 0.0], [-3.921, 0.0, 1.96], [0.0, 0.0, 1.96], [-5.881, 1.386, 1.96], [-1.96, 1.386, 1.96], [-1.96, 2.772, 3.921], [-5.881, 2.772, 3.921], [-3.921, 4.158, 3.921], [0.0, 4.158, 3.921], [-0.015, -0.037, 5.913], [-3.898, -0.001, 5.896], [-1.951, 1.395, 5.871], [-5.881, 1.339, 5.868], [-0.023, 4.103, 7.865], [-2.001, 2.769, 7.845], [-3.918, 4.186, 7.865], [-5.837, 2.688, 7.857], [-5.959, 4.461, 9.52], [-2.047, 1.273, 9.669], [-5.601, 1.404, 9.942], [-3.784, 5.132, 10.281], [-7.825, 0.201, 10.296], [-5.238, 3.393, 11.534], [-1.356, 2.709, 11.56], [-3.612, 1.55, 11.755], [-7.492, 4.313, 12.046], [-6.918, 1.616, 12.132], [-3.044, 4.281, 12.324], [-1.307, 0.443, 13.314], [-5.266, 5.508, 13.354], [-3.42, 2.648, 14.431], [-7.322, 3.192, 14.475], [-5.608, 1.523, 15.483], [-1.702, 4.346, 15.452], [-5.126, 4.297, 15.732], [-1.213, 1.564, 15.711], [-7.331, 5.421, 16.738], [-3.398, 0.427, 16.74], [-5.446, 2.675, 17.862], [-1.532, 3.204, 17.842], [-7.637, 1.526, 18.843], [-3.724, 4.355, 18.858], [-7.174, 4.299, 19.146], [-3.259, 1.581, 19.123], [-1.531, 5.445, 20.112], [-5.44, 0.433, 20.154], [-7.48, 2.655, 21.248], [-3.583, 3.192, 21.24], [-1.849, 1.521, 22.235], [-5.753, 4.332, 22.287], [-1.38, 4.292, 22.493], [-5.279, 1.567, 22.561]]}, "structure_relaxed_in_r2scan": {"lattice_angstrom": [[0.0, 5.545, 0.0], [-7.841, 0.0, 0.0], [-3.315, -2.647, 37.858]], "species": ["Sb", "Sb", "Sb", "Sb", "Ru", "Ru", "Ru", "Ru", "Si", "Si", "Si", "Si", "Ge", "Ru", "Ge", "Ge", "Si", "Ge", "Si", "Si", "Si", "Ge", "Ge", "Si", "Si", "Ge", "Ge", "Si", "Si", "Ge", "Ge", "Si", "Si", "Ge", "Ge", "Si", "Si", "Ge", "Ge", "Si", "Si", "Ge", "Ge", "Si", "Si", "Ge", "Ge", "Ge", "Si", "Ge", "Si", "Ru", "Ge", "Ge", "Si", "Si", "Si", "Si", "Ru", "Ru", "Ru", "Ru", "Sb", "Sb", "Sb", "Sb", "Ru", "Ru", "Ru", "Ru", "Sb", "Sb", "Sb", "Sb", "Ru", "Ru", "Ru", "Ru", "Sb", "Sb", "Sb", "Sb", "Ru", "Ru", "Ru", "Ru"], "cartesian_positions_angstrom": [[-4.184, 3.042, -14.386], [-0.222, 2.502, -14.32], [-6.173, 5.384, -13.251], [-2.258, 0.292, -13.196], [-0.456, 4.148, -12.133], [-4.533, 1.445, -12.024], [-3.956, 4.136, -11.964], [0.013, 1.429, -11.657], [-2.247, 2.575, -11.527], [-6.134, 3.204, -11.509], [-3.886, 0.056, -10.159], [-7.676, 5.095, -10.108], [-5.949, 1.281, -9.81], [-2.062, 4.192, -9.695], [-1.598, 1.27, -9.553], [-3.931, 4.199, -7.922], [-5.854, 2.755, -7.916], [-7.818, 4.149, -7.83], [-1.894, 2.754, -7.731], [-3.932, -0.027, -5.915], [0.026, 0.024, -5.897], [-5.858, 1.417, -5.905], [-1.974, 1.346, -5.825], [-1.96, 2.772, -3.921], [-5.881, 2.772, -3.921], [-3.921, 4.158, -3.921], [0.0, 4.158, -3.921], [0.0, 0.0, -1.96], [-3.921, 0.0, -1.96], [-1.96, 1.386, -1.96], [-5.881, 1.386, -1.96], [-5.881, 2.772, 0.0], [-1.96, 2.772, 0.0], [0.0, 4.158, 0.0], [-3.921, 4.158, 0.0], [-3.921, 0.0, 1.96], [0.0, 0.0, 1.96], [-5.881, 1.386, 1.96], [-1.96, 1.386, 1.96], [-1.96, 2.772, 3.921], [-5.881, 2.772, 3.921], [-3.921, 4.158, 3.921], [0.0, 4.158, 3.921], [-0.022, -0.035, 5.912], [-3.897, 0.009, 5.893], [-1.953, 1.418, 5.886], [-5.888, 1.333, 5.857], [-0.012, 4.109, 7.856], [-2.0, 2.776, 7.879], [-3.94, 4.189, 7.856], [-5.839, 2.691, 7.822], [-5.955, 4.442, 9.51], [-2.075, 1.205, 9.647], [-5.572, 1.401, 9.945], [-3.777, 5.097, 10.297], [-7.837, 0.191, 10.297], [-5.256, 3.39, 11.543], [-1.393, 2.713, 11.568], [-3.64, 1.538, 11.736], [-7.516, 4.294, 12.036], [-6.932, 1.622, 12.103], [-3.067, 4.273, 12.345], [-1.331, 0.448, 13.287], [-5.288, 5.522, 13.332], [-3.416, 2.618, 14.428], [-7.309, 3.171, 14.474], [-5.599, 1.532, 15.496], [-1.672, 4.318, 15.433], [-5.121, 4.315, 15.695], [-1.222, 1.534, 15.7], [-7.313, 5.398, 16.733], [-3.384, 0.399, 16.737], [-5.441, 2.703, 17.846], [-1.526, 3.193, 17.827], [-7.602, 1.528, 18.808], [-3.706, 4.336, 18.851], [-7.196, 4.3, 19.163], [-3.26, 1.567, 19.104], [-1.525, 5.471, 20.109], [-5.432, 0.424, 20.135], [-7.477, 2.629, 21.23], [-3.578, 3.179, 21.218], [-1.849, 1.54, 22.239], [-5.734, 4.304, 22.259], [-1.367, 4.296, 22.466], [-5.281, 1.536, 22.534]]}}, {"contact_face": "(001)", "contact_strains_percent": [2.7, -5.7], "area_angstrom2": 43.5, "formula": "Ge27Ru24Sb20Si29", "electron_barrier_eV": 0.72, "hole_barrier_eV": 0.31, "interface_energy_J_per_m2": -0.06, "rough_electron_barriers_at_the_semiconductors_upper_and_lower_faces_from_the_field_in_its_middle_eV": [0.78, 0.66], "k_mesh": [4, 4, 1], "largest_force_eV_per_angstrom": 0.067, "relaxation_settled": true, "thickest_mixed_layer_angstrom": 1.7, "contact_atoms": 44, "contact_atoms_over_3.6_angstrom_from_the_semiconductors": 28, "structure_from_the_learned_potential": {"lattice_angstrom": [[3.921, 5.545, 0.0], [-3.921, 5.545, 0.0], [0.493, 3.983, 44.858]], "species": ["Sb", "Sb", "Sb", "Sb", "Ru", "Ru", "Ru", "Ru", "Si", "Si", "Si", "Si", "Ge", "Ge", "Ge", "Ge", "Si", "Si", "Si", "Si", "Ge", "Ge", "Si", "Si", "Ge", "Ge", "Si", "Si", "Ge", "Ge", "Si", "Si", "Ge", "Ge", "Si", "Si", "Ge", "Ge", "Si", "Si", "Ge", "Ge", "Si", "Si", "Ge", "Ge", "Ge", "Si", "Ge", "Si", "Ge", "Si", "Si", "Ge", "Si", "Ge", "Si", "Ge", "Ge", "Ge", "Ru", "Ge", "Si", "Si", "Si", "Ru", "Ru", "Ru", "Sb", "Sb", "Sb", "Sb", "Ru", "Ru", "Ru", "Ru", "Sb", "Sb", "Sb", "Sb", "Ru", "Ru", "Ru", "Ru", "Sb", "Sb", "Sb", "Sb", "Ru", "Ru", "Ru", "Ru", "Sb", "Sb", "Sb", "Sb", "Ru", "Ru", "Ru", "Ru"], "cartesian_positions_angstrom": [[0.008, 8.16, -14.272], [0.008, 2.616, -14.272], [-1.954, 5.938, -13.098], [1.967, 5.938, -13.097], [0.009, 9.818, -12.138], [0.009, 4.273, -12.138], [0.001, 1.542, -11.583], [0.001, 7.086, -11.583], [-1.953, 3.084, -11.498], [1.968, 3.084, -11.498], [0.017, 10.81, -10.024], [0.017, 5.266, -10.024], [1.97, 6.857, -9.716], [-1.951, 6.856, -9.716], [0.005, 4.15, -7.868], [0.004, 9.696, -7.868], [-1.957, 2.766, -7.828], [1.964, 2.766, -7.829], [-3.918, 5.541, -5.902], [0.002, 5.541, -5.903], [-1.956, 6.928, -5.873], [1.964, 6.928, -5.872], [-1.96, 8.317, -3.921], [-1.96, 2.772, -3.921], [0.0, 9.703, -3.921], [0.0, 4.158, -3.921], [0.0, 0.0, -1.96], [0.0, 5.545, -1.96], [-1.96, 6.931, -1.96], [1.96, 6.931, -1.96], [-1.96, 8.317, 0.0], [-1.96, 2.772, 0.0], [0.0, 9.703, 0.0], [0.0, 4.158, 0.0], [-3.921, 5.545, 1.96], [0.0, 5.545, 1.96], [-1.96, 6.931, 1.96], [1.96, 6.931, 1.96], [1.96, 2.772, 3.921], [-1.96, 2.772, 3.921], [0.0, 9.703, 3.921], [0.0, 4.158, 3.921], [-3.924, 5.54, 5.879], [-0.004, 5.541, 5.896], [-1.965, 6.926, 5.868], [1.96, 6.935, 5.903], [-0.003, 9.685, 7.829], [1.942, 2.774, 7.815], [-0.008, 4.174, 7.88], [1.964, 8.302, 7.893], [-1.979, 6.93, 9.757], [0.001, 11.066, 9.785], [-0.019, 5.551, 9.868], [1.968, 6.913, 9.881], [1.871, 2.838, 11.644], [-0.017, 9.611, 11.685], [1.99, 8.3, 11.866], [-0.036, 4.289, 11.939], [-1.904, 6.964, 13.536], [0.05, 11.002, 13.668], [0.181, 5.698, 13.921], [2.077, 7.267, 14.091], [0.685, 3.758, 15.166], [0.33, 9.257, 15.403], [-1.419, 5.295, 15.504], [2.456, 5.33, 15.776], [-1.439, 7.72, 15.838], [-1.432, 3.061, 16.205], [0.388, 1.139, 17.178], [0.623, 6.646, 17.221], [2.457, 4.216, 18.231], [-1.454, 4.315, 18.525], [0.513, 2.726, 19.22], [0.48, 8.273, 19.214], [-3.486, 5.504, 19.661], [0.568, 5.501, 19.691], [2.461, 7.143, 20.588], [-1.457, 7.088, 20.572], [0.517, 3.822, 21.738], [0.488, 9.379, 21.726], [-1.459, 5.434, 22.555], [2.459, 5.442, 22.539], [-1.465, 2.679, 23.091], [-1.453, 8.207, 23.1], [0.497, 1.035, 23.923], [0.506, 6.575, 23.928], [-1.461, 4.362, 25.095], [2.462, 4.36, 25.085], [0.5, 2.726, 25.897], [0.501, 8.27, 25.898], [-3.424, 5.5, 26.468], [0.502, 5.499, 26.468], [2.462, 7.134, 27.269], [-1.458, 7.132, 27.267], [0.502, 3.799, 28.43], [0.501, 9.344, 28.429], [-1.461, 5.434, 29.248], [2.459, 5.434, 29.248], [-1.46, 2.668, 29.831], [-1.46, 8.212, 29.831]]}, "structure_relaxed_in_r2scan": {"lattice_angstrom": [[3.921, 5.545, 0.0], [-3.921, 5.545, 0.0], [0.51, 4.007, 44.805]], "species": ["Sb", "Sb", "Sb", "Sb", "Ru", "Ru", "Ru", "Ru", "Si", "Si", "Si", "Si", "Ge", "Ge", "Ge", "Ge", "Si", "Si", "Si", "Si", "Ge", "Ge", "Si", "Si", "Ge", "Ge", "Si", "Si", "Ge", "Ge", "Si", "Si", "Ge", "Ge", "Si", "Si", "Ge", "Ge", "Si", "Si", "Ge", "Ge", "Si", "Si", "Ge", "Ge", "Ge", "Si", "Ge", "Si", "Ge", "Si", "Si", "Ge", "Si", "Ge", "Si", "Ge", "Ge", "Ge", "Ru", "Ge", "Si", "Si", "Si", "Ru", "Ru", "Ru", "Sb", "Sb", "Sb", "Sb", "Ru", "Ru", "Ru", "Ru", "Sb", "Sb", "Sb", "Sb", "Ru", "Ru", "Ru", "Ru", "Sb", "Sb", "Sb", "Sb", "Ru", "Ru", "Ru", "Ru", "Sb", "Sb", "Sb", "Sb", "Ru", "Ru", "Ru", "Ru"], "cartesian_positions_angstrom": [[0.004, 8.156, -14.26], [0.004, 2.613, -14.258], [-1.957, 5.937, -13.086], [1.964, 5.937, -13.085], [0.005, 9.802, -12.116], [0.006, 4.258, -12.114], [0.001, 1.528, -11.566], [0.0, 7.073, -11.566], [-1.957, 3.061, -11.449], [1.964, 3.062, -11.446], [0.014, 10.784, -10.011], [0.014, 5.24, -10.01], [1.967, 6.827, -9.689], [-1.955, 6.827, -9.689], [0.002, 4.151, -7.852], [0.002, 9.695, -7.853], [-1.958, 2.764, -7.808], [1.962, 2.764, -7.807], [-3.918, 5.542, -5.892], [0.002, 5.543, -5.892], [-1.958, 6.93, -5.861], [1.962, 6.93, -5.861], [-1.96, 8.317, -3.921], [-1.96, 2.772, -3.921], [0.0, 9.703, -3.921], [0.0, 4.158, -3.921], [0.0, 0.0, -1.96], [0.0, 5.545, -1.96], [-1.96, 6.931, -1.96], [1.96, 6.931, -1.96], [-1.96, 8.317, 0.0], [-1.96, 2.772, 0.0], [0.0, 9.703, 0.0], [0.0, 4.158, 0.0], [-3.921, 5.545, 1.96], [0.0, 5.545, 1.96], [-1.96, 6.931, 1.96], [1.96, 6.931, 1.96], [1.96, 2.772, 3.921], [-1.96, 2.772, 3.921], [0.0, 9.703, 3.921], [0.0, 4.158, 3.921], [-3.926, 5.532, 5.875], [-0.005, 5.53, 5.896], [-1.967, 6.92, 5.864], [1.957, 6.93, 5.901], [-0.014, 9.675, 7.819], [1.942, 2.751, 7.813], [-0.009, 4.15, 7.872], [1.954, 8.293, 7.89], [-1.979, 6.892, 9.745], [-0.013, 11.05, 9.766], [-0.02, 5.52, 9.848], [1.952, 6.897, 9.873], [1.872, 2.782, 11.636], [-0.046, 9.604, 11.671], [1.972, 8.3, 11.851], [-0.029, 4.254, 11.93], [-1.96, 6.887, 13.542], [-0.052, 11.034, 13.621], [0.165, 5.678, 13.916], [2.035, 7.26, 14.115], [0.662, 3.738, 15.185], [0.336, 9.296, 15.454], [-1.34, 5.311, 15.604], [2.475, 5.333, 15.766], [-1.431, 7.735, 15.792], [-1.445, 3.068, 16.25], [0.401, 1.161, 17.137], [0.639, 6.658, 17.201], [2.478, 4.277, 18.259], [-1.423, 4.358, 18.546], [0.517, 2.743, 19.171], [0.536, 8.293, 19.175], [-3.452, 5.528, 19.651], [0.589, 5.517, 19.69], [2.484, 7.158, 20.563], [-1.434, 7.165, 20.554], [0.54, 3.862, 21.723], [0.502, 9.419, 21.703], [-1.442, 5.481, 22.512], [2.479, 5.489, 22.521], [-1.446, 2.714, 23.029], [-1.432, 8.249, 23.075], [0.519, 1.071, 23.889], [0.52, 6.61, 23.894], [-1.445, 4.373, 25.049], [2.477, 4.385, 25.057], [0.518, 2.74, 25.875], [0.513, 8.284, 25.874], [-3.399, 5.51, 26.427], [0.51, 5.508, 26.43], [2.474, 7.15, 27.224], [-1.444, 7.15, 27.231], [0.515, 3.818, 28.388], [0.513, 9.365, 28.387], [-1.443, 5.465, 29.197], [2.472, 5.468, 29.198], [-1.448, 2.699, 29.767], [-1.447, 8.243, 29.77]]}}], "notes_on_the_results": {"notes": ["in all of its cells the two crystals have mixed, so the interface isn't abrupt: the barrier there is that of the mixed layer found, and not of the contact's own crystal and face, and the interface energy includes the heat of that reaction, as far as this thin cell and short search let it go", "the search could add or remove atoms at the chemical potentials given, as if from a reservoir, and the interface energy includes what that gained; had the two crystals been their only source, with pure elements left over, the same cells would give 0.07 J/m², or less if those elements reacted in turn"]}, "run_times": ["structure search with the learned potential PET-MAD, 3 runs (86 to 135 atoms): 531 to 1,100 s each on 16 vCPUs (AMD EPYC).", "r²SCAN relaxation in our DFT code, 2 runs (86 to 100 atoms): 81 to 84 s each on 16 vCPUs (AMD EPYC).", "r²SCAN single point in our DFT code (86 atoms): 255 s on 16 vCPUs (AMD EPYC).", "r²SCAN single point in our DFT code (100 atoms): 86 s on 16 vCPUs (AMD EPYC)."]}